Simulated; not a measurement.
{"formula": "Ag2AuGa2", "space_group": "C2/c", "property": "Mössbauer parameters", "of": {"nucleus": "197Au"}, "method": {"name": "r²SCAN", "program": "dft", "known_error": "Those of linear gold(I) were 11 to 38% too small, and those of square-planar gold(III) up to 1.9 mm/s off, most of all where the measured one is near zero."}, "notes": ["Spin–orbit coupling is left out, which can move the gradients at and beside Au. In our tests it moved some heavy elements' by next to nothing, and Bi's in Bi₂Se₃ by over half.", "The line was fitted to shifts from −1.47 to +2.45 mm/s, so one outside that range may be further off."], "structure": {"cell": {"a": 8.291, "b": 6.75, "c": 7.229, "beta": 119.6}, "sites": [["Ag", "8f", 0.152, 0.0466, 0.4608], ["Au", "4e", 0, 0.666, 0.25], ["Ga", "8f", 0.121, 0.3215, 0.1544]], "relaxed_in": "r²SCAN", "starting_structure": "a calculated one from the Alexandria database"}, "values": {"sites": {"Au": {"isomer_shift_mm_per_s": null, "quadrupole_splitting_mm_per_s": 1.49, "Vzz_1e21_V_per_m2": 13.4, "asymmetry": 0.52, "Vzz_axis": "along a"}}}, "ground_state": {"method": "r²SCAN", "program": "dft", "energy_above_hull_meV_per_atom": 110, "magnetic_order": "none"}, "notes_on_the_results": {"notes": ["The parameters are for atoms at rest. Velocities are for the γ ray of 77.3 keV. The splitting has the sign of eQVzz, for the ground level's tabulated quadrupole moment Q of +547 mb (Stone, IAEA, INDC(NDS)-0833, 2021).", "At Au the isomer shift comes out as +3.09 mm/s.", "By Löwdin's projections in the DFT code, Au's d orbitals hold 9.61 electrons, and dxy + dx²−y² − (dxz + dyz)/2 − dz² is −0.05, with z along the axis of Vzz. These counts move charge from anions to cations, so they compare only between sites with like neighbours, and to about 0.03 electron. A positive imbalance makes Vzz more positive, but uneven p orbitals, which aren't counted, often outweigh it.", "The isomer shift is against a source in Pt, from the density at the nucleus by a straight line that is fitted to the measured shifts of 12 sites. It misses those by nearly a fifth of their range, so the shift isn't given as a value."]}, "run_times": {"this_property": ["r²SCAN single point with electric field gradients (10 atoms, 2,160 k-points): 1.7 min on 16 vCPUs (Intel Xeon).", "r²SCAN single point with electric field gradients on a coarser k-mesh as a check (10 atoms, 1,080 k-points): 76 s on 4 vCPUs (Intel Xeon).", "r²SCAN single point (10 atoms, 567 k-points): 26 s on 16 vCPUs (AMD EPYC).", "Together these used 39 vCPU-minutes."]}}